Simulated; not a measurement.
{"formula": "NaLaBe2H8", "space_group": "P-3", "property": "effective masses", "method": {"name": "r²SCAN without spin–orbit coupling or phonons, as the bare bands' conductivity masses, averaged over each edge's carriers at 300 K", "program": "The DFT code and BoltzTraP2 26.3.1", "known_error": "In our tests against HSE06 with spin–orbit coupling, r²SCAN's mean masses were 8% off for the electrons of 12 semiconductors and 13% off for the holes of nine, which were mostly too light."}, "notes": ["A carrier's mass is the harmonic mean over directions.", "The distance to the next band is the least at one k-point, among the states within 0.1 eV of the edge.", "Coordinates of k are in the reciprocal axes of the conventional cell.", "The remaining notes are on the crystal's structure and ground state.", "The gap in r²SCAN is typically 20 to 30% too narrow, by our tests."], "caution": "Some of these results are doubtful; see the notes after them.", "structure": {"cell": {"a": 4.569, "c": 7.316}, "sites": [["Na", "1a", 0, 0, 0], ["La", "1b", 0, 0, 0.5], ["Be", "2d", "1/3", "2/3", 0.2793], ["H", "2d", "1/3", "2/3", 0.4818], ["H", "6g", 0.0704, 0.3404, 0.2341]], "relaxed_in": "r²SCAN", "starting_structure": "a calculated one from the Alexandria database"}, "values": {"electron_mass_mₑ": 3.0, "electron_masses_by_direction_mₑ": {"in the ab plane": 2.2, "along c": 8.6}, "electron_density_of_states_mass_mₑ": 7.0, "effective_density_of_conduction_states_at_300_K_per_cm3": 4.7e+20, "conduction_bottom_at": "near k = (0.02, 0.06, 0.5)", "distance_to_the_next_conduction_band_eV": 0.0, "hole_mass_mₑ": 1.7, "hole_masses_by_direction_mₑ": {"in the ab plane": 1.2, "along c": 7.9}, "hole_density_of_states_mass_mₑ": 7.8, "effective_density_of_valence_states_at_300_K_per_cm3": 5.5e+20, "valence_top_at": "near k = (0.15, 0.11, 0.41)", "distance_to_the_next_valence_band_eV": 0.0}, "ground_state": {"method": "r²SCAN", "program": "dft", "energy_above_hull_meV_per_atom": 1, "magnetic_order": "none"}, "notes_on_the_results": {"notes": ["HSE06 puts the conduction bottom at A, so the electrons' masses may differ from these.", "With spin–orbit coupling the valence top is at Γ, so the holes' masses may differ from these."]}, "run_times": {"this_property": ["r²SCAN single point with band energies, 2 runs (12 atoms, 81 k-points): 7 s (bands at 2 k-points) and 10 s (bands at 78 k-points) on 4 vCPUs (AMD EPYC).", "r²SCAN single point with band energies, 4 runs (12 atoms, 81 k-points): from 6 s (bands at 269 k-points) to 6 s (bands at 320 k-points) on 16 vCPUs (AMD EPYC), summing to 24 s.", "BoltzTraP2, band interpolation and Boltzmann transport (12 atoms, 5 bands, 593 irreducible k-points): 7 s on 4 vCPUs (AMD EPYC).", "Together these used 8.0 vCPU-minutes."]}}